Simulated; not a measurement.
{"formula": "Sr3Mn2O7", "space_group": "I4/mmm", "property": "magnetic ground state among collinear orders", "method": {"name": "r²SCAN+U (U = 1.7 eV on Mn)", "program": "dft", "known_error": "On oxides and halides with a U in our tests, it told rightly whether a magnet has a net moment or is an antiferromagnet in 158 of 184, missed measured ordered moments by 0.3 μB on average, and gave an order to 10 of 11 that really have none."}, "notes": ["The moments are spins alone, and a site's is that within a sphere whose radius is about 0.4 of its atom's shortest bond.", "In our tests on oxides, the gap in r²SCAN with a U missed measured ones by 0.5 eV on average, and was about as often too wide as too narrow."], "caution": "Some of these results are doubtful; see the notes after them.", "values": {"magnetic_order": "antiferromagnetic", "kind_of_order_is_decided_in_this_method": true, "net_moment_μB_per_formula_unit": 0.0, "site_moments_μB": {"Mn": [2.54, -2.54]}, "list_of_orders": [{"order": "the ground state's order (spins opposed in all of the Mn–Mn pairs at 3.81 Å, all at 3.88 Å and half at 6.71 Å)", "energy_meV_per_magnetic_atom": -58}, {"order": "spins opposed in all of the Mn–Mn pairs at 3.81 Å, none at 3.88 Å and half at 6.71 Å", "energy_meV_per_magnetic_atom": -56}, {"order": "spins opposed in half of the Mn–Mn pairs at 3.81 Å, all at 3.88 Å and half at 6.71 Å", "energy_meV_per_magnetic_atom": -39}, {"order": "spins opposed in half of the Mn–Mn pairs at 3.81 Å, none at 3.88 Å and half at 6.71 Å", "energy_meV_per_magnetic_atom": -32}, {"order": "parallel spins", "energy_meV_per_magnetic_atom": 0}]}, "structure": {"cell": {"a": 3.796, "c": 20.079}, "sites": [["Sr", "2a", 0, 0, 0], ["Sr", "4e", 0, 0, 0.1835], ["Mn", "4e", 0, 0, 0.4035], ["O", "2b", 0, 0, 0.5], ["O", "4e", 0, 0, 0.3085], ["O", "8g", 0, 0.5, 0.0957]], "relaxed_in": "r²SCAN+U (U = 1.7 eV on Mn)", "starting_structure": "a calculated one from the Materials Project"}, "ground_state": {"method": "r²SCAN+U", "program": "dft", "energy_above_hull_meV_per_atom": 13}, "notes_on_the_results": {"notes": ["By their coarse meshes of k-points, the list's energies can be several meV off.", "Spins are opposed in all of the Mn–Mn pairs at 3.80 Å and in all at 3.88 Å. The pairs that O bridges at over 140° are Mn–O–Mn at 3.80 Å (179°) and 3.88 Å (180°), all opposed.", "This is the lowest state found from 14 collinear starts. The list's distances and energies, per Mn, are from rougher runs with fewer k-points, on the structure relaxed from parallel spins. With the two compared states relaxed and with the full k-points, this state lies 60 meV per Mn below parallel spins. The list leaves out further states, from −10.5 up. In the list, the state at 0 is a metal."]}}